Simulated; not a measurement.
{"formula": "AgCd2GaSe2S2", "space_group": "Pm", "property": "plasma frequency and Fermi velocity", "method": {"name": "r²SCAN+rVV10", "program": "The DFT code and BoltzTraP2 26.3.1", "known_error": "In our tests on 28 metals, its plasma frequencies missed the measured ones by 13% in the median and were mostly too high, most of all in the magnets Fe and FeSn, at 1.7 and 2.6 times the measured."}, "notes": ["BoltzTraP2 interpolated the bands from 5856 irreducible k-points. The sums over the Fermi surface are at 300 K, without spin–orbit coupling. The plasma frequency is Drude's, unscreened. All electrons are taken to have one mean free path λ, which isn't calculated. Correlations that make electrons heavier are left out.", "The remaining notes are on the crystal's structure and ground state.", "r²SCAN+rVV10 puts Cu's and Ag's filled d levels too high, so such a compound's gap is typically 0.6 to 1.1 eV too narrow, and can close."], "caution": "Some of these results are doubtful; see the notes after them.", "structure": {"cell": {"a": 6.802, "b": 4.057, "c": 7.253, "beta": 91.28}, "sites": [["Ag", "1a", 0, 0, 0], ["Cd", "1b", 0.0036, 0.5, 0.478], ["Cd", "1b", 0.5336, 0.5, 0.1313], ["Ga", "1a", 0.5109, 0, 0.6379], ["Se", "1a", 0.377, 0, 0.9408], ["Se", "1a", 0.8592, 0, 0.6602], ["S", "1b", 0.3934, 0.5, 0.4826], ["S", "1b", 0.8923, 0.5, 0.1574]], "relaxed_in": "r²SCAN+rVV10", "starting_structure": "a calculated one from the Materials Project"}, "values": {"plasma_frequency_eV": 0.4, "rms_fermi_velocity_1e5_m_per_s": 1.95, "resistivity_times_mean_free_path_1e-16_ohm_m2": 718, "lowest_plasma_frequency_eV": 0.32, "highest_plasma_frequency_eV": 0.51, "resistivity_times_mean_free_path_along_best_axis_1e-16_ohm_m2": 415, "resistivity_times_mean_free_path_along_worst_axis_1e-16_ohm_m2": null}, "ground_state": {"method": "r²SCAN+rVV10", "program": "dft", "energy_above_hull_meV_per_atom": 114, "magnetic_order": "none"}, "notes_on_the_results": {"notes": ["The plasma frequency is 0.51 eV along b, 0.34 at 18° from a and 0.32 at 18° from the normal to the ab plane, with a root mean square of 0.40. On their own k-mesh, these sums have 0.040 states per eV and atom at the Fermi level.", "The resistivity times λ is 415 × 10⁻¹⁶ Ω m² along b, 1000 at 23° from [10−1] and 1200 at 19° from [101], with a harmonic mean of 718. A product of over 999 isn't given as a value, since it is only rough, and the k-mesh's noise can make it far too low.", "In this method it has few carriers, whose number rests on a slight overlap of the bands, so these figures are only rough.", "The remaining notes are on the crystal's structure and ground state.", "Another structure of this formula, one from the Materials Project in space group Cm, lies 30 meV per atom below the crystal."]}, "run_times": {"this_property": ["r²SCAN+rVV10 single point with band energies, 11 runs (8 atoms, 216 k-points): from 15 s (bands at 287 k-points) to 84 s (bands at 2,064 k-points) on 16 vCPUs (AMD EPYC), summing to 7.8 min.", "BoltzTraP2, band interpolation and Boltzmann transport, 4 runs (8 atoms, 2 bands): from 2 s (117 irreducible k-points) to 19 s (2,064 irreducible k-points) on 4 vCPUs (AMD EPYC), summing to 28 s.", "BoltzTraP2, band interpolation and Boltzmann transport (8 atoms, 2 bands, 5,856 irreducible k-points): 98 s on 32 vCPUs (AMD EPYC).", "Together these used 3.0 vCPU-hours."]}}